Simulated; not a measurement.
{"formula": "BaTiO3", "space_group": "Pm-3m", "property": "shifts of the vibrations at Γ with pressure", "method": {"name": "harmonic modes at Γ, from force constants by perturbation theory in r²SCAN, in cells with 2% less and more volume, with the shape and atoms relaxed", "program": "The DFT code, with our own scripts for the modes and their slopes", "known_error": "In our tests on 14 insulators without moments, half of 62 measured slopes, all under 10 cm⁻¹ per GPa, were met within 0.4, and nine in ten within 1.1."}, "notes": ["A Grüneisen parameter is −d ln ν/d ln V, and a slope is that times the frequency over the bulk modulus, both at zero pressure and 0 K.", "A line whose frequency is imaginary or zero is given no shift.", "Polar modes are taken at their transverse frequencies.", "A negative frequency is an imaginary one.", "The remaining notes are on the crystal's structure and ground state.", "A measured crystal that otherwise matches it is reported with a distortion to a lower symmetry, which the calculated one lacks.", "The crystal lies 9 meV per atom above another structure of this formula, a measured one (COD 9016624) in space group R3m.", "A real form can lie above another if it is made at high pressure or temperature. DFT can also misrank two forms, as r²SCAN puts rutile above anatase, and hcp Co above bcc.", "The gap in r²SCAN is typically 20 to 30% too narrow, by our tests."], "caution": "Some of these results are doubtful; see the notes after them.", "structure": {"cell": {"a": 3.994}, "sites": [["Ba", "1a", 0, 0, 0], ["Ti", "1b", 0.5, 0.5, 0.5], ["O", "3c", 0, 0.5, 0.5]], "relaxed_in": "r²SCAN", "starting_structure": "a calculated one from the Materials Project"}, "values": {"highest_mode_slope_cm-1_per_GPa": null, "highest_mode_gruneisen_parameter": null, "least_gruneisen_parameter_of_modes_from_50_cm-1": null, "modes": [{"frequency_cm-1": -226, "symmetry": "T1u", "allowed_in": "infrared", "gruneisen_parameter": null, "slope_cm-1_per_GPa": null, "kinetic_energy_and_motion": "O 55%, Ti 45%; stretches Ti–O"}, {"frequency_cm-1": 180, "symmetry": "T1u", "allowed_in": "infrared", "gruneisen_parameter": null, "slope_cm-1_per_GPa": null, "kinetic_energy_and_motion": "Ba 41%, Ti 30%, O 29%"}, {"frequency_cm-1": 299, "symmetry": "T2u", "allowed_in": "neither Raman nor infrared", "gruneisen_parameter": null, "slope_cm-1_per_GPa": null, "kinetic_energy_and_motion": "O 100%"}, {"frequency_cm-1": 473, "symmetry": "T1u", "allowed_in": "infrared", "gruneisen_parameter": null, "slope_cm-1_per_GPa": null, "kinetic_energy_and_motion": "O 95%"}], "bulk_modulus_GPa": 181}, "measured": ["The measured highest Raman-active phonon that isn't an LO mode is 515 cm⁻¹, by Raman scattering, on a single crystal, for the crystal whose published structure has space group P4mm (Zhang et al., arXiv:2511.14974, 2025).", "A measured frequency includes anharmonicity, which a harmonic one leaves out, and a mode that the measurement doesn't see can lie higher.", "Measured: bulk modulus 200 GPa (cubic perovskite)."], "ground_state": {"method": "r²SCAN", "program": "dft", "energy_above_hull_meV_per_atom": 9, "magnetic_order": "none"}, "notes_on_the_results": {"notes": ["An imaginary frequency means that in r²SCAN the crystal would distort along that vibration. Moving the atoms along the vibration at 226i cm⁻¹ would lower the space group to P4mm, R3m or Amm2, or further, depending on how its components are combined.", "No shift counts as a value, since the structure is unstable as calculated.", "Its harmonic spectrum, by frozen waves, has a mode of 226i cm⁻¹ at Γ, so the crystal may distort at 0 K, and all of this is for the undistorted structure."]}, "run_times": {"this_property": ["r²SCAN relaxation in a fixed cell, 3 runs (5 atoms, 686 k-points, 1 step): 3 s each on 4 vCPUs (Intel Xeon), summing to 9 s.", "r²SCAN DFPT Γ-point phonons with their ground state, 3 runs (5 atoms, 256 k-points): 24 to 25 s each on 4 vCPUs (Intel Xeon), summing to 73 s.", "Together these used 5.5 vCPU-minutes."]}}